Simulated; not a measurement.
{"formula": "Li2ThSnS4", "space_group": "P2/m", "property": "relaxed structure and formation energy", "method": {"name": "r²SCAN", "program": "our DFT code", "known_error": "On compounds other than oxides and halides in our tests, it missed measured formation enthalpies by 0.06 eV per atom and volumes by 1.6% on average. Its competing phases and elements may have used any of our builds. Put on one zero, their energies agreed within 0.13 meV per atom in nine of ten, but about one magnetic run in fifty ended in another state."}, "notes": ["A learned potential took the relaxation's first steps, and DFT finished it. No distortion of lower symmetry was looked for, except any that an order of spins or orbitals brings, so the crystal may be unstable against one.", "The values with spin–orbit coupling rest on a further run, with no atom moved. All the others leave it out. In our tests on ThN and ThTe, the coupling raised the formation energy by 0.01 eV per atom in our DFT code, but by 0.06 and 0.03 in VASP.", "The hull is built from a list of measured and predicted phases of these elements, in the same method. Most of those were relaxed by a learned potential and then loosely by DFT, which in a few left the potential's cell as it was.", "In our tests the cohesive energies of Th to Cm missed by up to 1 eV per atom.", "A label such as Li1 counts that element's sites, in the structure's order.", "The formation energy is relative to bcc Li, fcc Th, grey Sn and orthorhombic S₈.", "Our list of phases has no other structure of this formula, so none was compared.", "Thorium has no stable isotope, so this crystal is radioactive.", "The gap in r²SCAN is typically 20 to 30% too narrow, by our tests."], "values": {"formation_energy_eV_per_atom": -1.474, "energy_above_hull_meV_per_atom": 83, "cohesive_energy_eV_per_atom": 4.5, "band_gap_eV": 1.25, "gap_is_direct": false, "least_direct_gap_eV": 1.42, "density_g_per_cm3": 4.59, "volume_Å3_per_atom": 22.29, "magnetic_order": "none", "formation_energy_with_spin_orbit_eV_per_atom": -1.47, "band_gap_with_spin_orbit_eV": 1.24, "least_direct_gap_with_spin_orbit_eV": 1.42, "dimensions_of_bonding": 3, "is_polar": false, "nearest_neighbours_Å": {"Li–S": 2.74, "Th–S": 2.75, "Sn–S": 2.87}, "neighbours": {"Li1": "6 S (2 at 2.74 and 4 at 2.77 Å) [LiS₆ octahedron, angles 85 to 95°]", "Li2": "6 S (4 at 2.84 and 2 at 2.87 Å) [LiS₆ octahedron, angles 84 to 96°]", "Th": "6 S (2 at 2.75 and 4 at 2.81 Å) [ThS₆ octahedron]", "Sn": "6 S (2 at 2.87 and 4 at 2.88 Å) [SnS₆ octahedron, angles 85 to 95°]", "S1": "3 Li (1 at 2.74 and 2 at 2.84 Å), 2 Th at 2.81 Å and 1 Sn at 2.87 Å", "S2": "1 Th at 2.75 Å, 3 Li (2 at 2.77 and 1 at 2.87 Å) and 2 Sn at 2.88 Å"}, "shortest_distances_of_other_pairs_Å": {"Li–Th": 3.86, "Li–Sn": 3.86}, "lowest_mixture_of_other_formulas": [{"formula": "Li2S", "space_group": "Fm-3m", "share_of_atoms": 0.375, "formation_energy_eV_per_atom": -1.511, "structure_is_from": "the Materials Project"}, {"formula": "ThS2", "space_group": "Fm-3m", "share_of_atoms": 0.375, "formation_energy_eV_per_atom": -2.315, "structure_is_from": "Alexandria"}, {"formula": "SnS", "space_group": "Pnma", "share_of_atoms": 0.25, "formation_energy_eV_per_atom": -0.488, "structure_is_from": "the Materials Project"}], "energy_above_that_mixture_meV_per_atom": 83}, "structure": {"cell": {"a": 6.554, "b": 4.078, "c": 7.116, "beta": 110.33}, "sites": [["Li", "1a", 0, 0, 0], ["Li", "1f", 0, 0.5, 0.5], ["Th", "1e", 0.5, 0.5, 0], ["Sn", "1g", 0.5, 0, 0.5], ["S", "2m", 0.2454, 0, 0.7572], ["S", "2n", 0.2454, 0.5, 0.2357]], "relaxed_in": "r²SCAN", "before_relaxation": {"source": "a calculated one from the Alexandria database", "space_group": "P2/m", "cell": {"a": 6.551, "b": 4.084, "c": 7.129, "beta": 110.28}, "sites": [["Li", "1a", 0, 0, 0], ["Li", "1f", 0, 0.5, 0.5], ["Th", "1e", 0.5, 0.5, 0], ["Sn", "1g", 0.5, 0, 0.5], ["S", "2m", 0.2452, 0, 0.7582], ["S", "2n", 0.244, 0.5, 0.2345]]}}, "notes_on_the_results": {"notes": ["Through its 6 S, Li1 shares edges with 6 Li, 4 Th and 2 Sn, and corners with 6 Sn. Through its 6 S, Li2 shares edges with 6 Li, 2 Th and 4 Sn, and corners with 6 Th. Through its 6 S, Th shares edges with 6 Li, 2 Th and 4 Sn, and corners with 6 Li. Through its 6 S, Sn shares edges with 6 Li, 4 Th and 2 Sn, and corners with 6 Li.", "The ThS₂ in the mixture lies 13 meV per atom below a measured form, which is in space group Pnma (COD 7222862).", "No moments survive from a start with parallel spins.", "The band gap is indirect, from a point near k = (0.18, 0.1, 0.41) to Γ. The least direct gap lies at the zone-boundary point k = (0.5, 0, −0.5). Here k is in the reciprocal axes of the conventional cell."]}, "run_times": {"relaxation_and_ground_state": ["The learned potential PET-MAD, first guess at the structure, which DFT may not use (8 atoms): 12 s on 4 vCPUs (Intel Xeon).", "Our DFT code, r²SCAN single point, 2 runs (8 atoms): 9 s (36 k-points) and 10 s (54 k-points, spin-polarised) on 4 vCPUs (Intel Xeon).", "Our DFT code, r²SCAN relaxation, 2 runs (8 atoms, 54 k-points): 21 s (6 steps) and 21 s (5 steps) on 4 vCPUs (Intel Xeon).", "Our DFT code, r²SCAN relaxation (8 atoms, 224 k-points, 5 steps): 11 s on 16 vCPUs (Intel Xeon).", "Our DFT code, r²SCAN single point with band energies, 3 runs (8 atoms, 54 k-points): from 8 s (bands at 15 k-points) to 15 s (bands at 31 k-points) on 4 vCPUs (Intel Xeon), summing to 36 s.", "Our DFT code, r²SCAN+SOC single point with band energies (8 atoms, 36 k-points, bands at 13 k-points): 8 s on 16 vCPUs (Intel Xeon).", "Together these used 12 vCPU-minutes."]}}